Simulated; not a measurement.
{"formula": "VMnRuPt", "space_group": "Pmmm", "property": "Mössbauer parameters", "of": {"nucleus": "99Ru"}, "method": {"name": "r²SCAN", "program": "dft", "known_error": "In our tests its isomer shifts missed 11 measured ones by 0.06 mm/s on average, of a range of 1.9."}, "notes": ["The parameters are for atoms at rest. Velocities are for the γ ray of 89.4 keV. The coupling is eQVzz, for the excited level's tabulated quadrupole moment Q of +231 mb (Stone, IAEA, INDC(NDS)-0833, 2021).", "The hyperfine field rests on the calculated magnetic order, leaves out its orbital and dipolar parts, which can be as large, and isn't given as a value. In our tests on two oxides, with parallel spins, it was 0.9 and 2.9 times the measured one.", "The isomer shift is against Ru metal, from the density at the nucleus by a straight line that is fitted to the measured shifts of 11 sites. Four of those are complex ions, which we calculated in salts of our own choice. We haven't compared this nucleus's calculated couplings with measured ones.", "Spin–orbit coupling is left out, which can move the gradients at and beside Pt. In our tests it moved some heavy elements' by next to nothing, and Bi's in Bi₂Se₃ by over half.", "The gradients are those of the magnetic state, whose order, uneven filling of the orbitals or slight distortion can give a site a gradient or an asymmetry that the structure's symmetry forbids.", "The remaining notes are on the crystal's structure and ground state.", "r²SCAN can give a metal moments that are too large, or that the real one lacks, and can choose the wrong order."], "values": {"sites": {"Ru": {"isomer_shift_mm_per_s": -0.13, "quadrupole_coupling_mm_per_s": -0.42, "Vzz_1e21_V_per_m2": -5.37, "asymmetry": 0.58, "Vzz_axis": "along c", "contact_hyperfine_field_T": null}}}, "structure": {"cell": {"a": 3.534, "b": 3.873, "c": 4.095}, "sites": [["V", "1a", 0, 0, 0], ["Mn", "1g", 0, 0.5, 0.5], ["Ru", "1f", 0.5, 0.5, 0], ["Pt", "1d", 0.5, 0, 0.5]], "relaxed_in": "r²SCAN", "starting_structure": "a calculated one from the Alexandria database"}, "ground_state": {"method": "r²SCAN", "program": "dft", "energy_above_hull_meV_per_atom": 137, "magnetic_order": "ferrimagnetic"}, "notes_on_the_results": {"notes": ["At Ru the calculation gives a contact hyperfine field of −23.3 T, counted as positive along the crystal's net spin moment.", "By Löwdin's projections, Ru's d orbitals hold 7.46 electrons, and dxy + dx²−y² − (dxz + dyz)/2 − dz² is −0.03, with z along the axis of Vzz. These counts move charge from anions to cations, so they compare only between sites with like neighbours, and to about 0.03 electron. A positive imbalance makes Vzz more positive, but uneven p orbitals, which aren't counted, often outweigh it."]}, "run_times": {"this_property": ["r²SCAN single point with electric field gradients, 2 runs (4 atoms, spin-polarised): 59 s (6,720 k-points) and 2.6 min (17,640 k-points) on 16 vCPUs (AMD EPYC).", "r²SCAN single point (4 atoms, 3,696 k-points, spin-polarised): 42 s on 16 vCPUs (AMD EPYC).", "Together these used 69 vCPU-minutes."]}}